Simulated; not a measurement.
{"formula": "CsVO2(SeO3)", "space_group": "P2_1", "property": "surface energy and band edges", "of": {"face": "(0 0 1)", "termination": "O, with Se at 0.10 Å and Cs at 0.63 Å beneath it as cut"}, "method": {"name": "r²SCAN on a slab, with HSE06 for the band edges that are marked so", "program": "dft", "known_error": "In our tests on ten faces, ionisation energies were on average 0.4 eV off in HSE06 and 0.8 in r²SCAN, and up to 1.1 and 1.7 too low (MgO), and seven faces' affinities 0.3 and 0.4 eV off on average, and up to 0.9 and 1.2; the surface energy is untested."}, "notes": ["The band edges are the crystal's own, and leave out the face's states in the gap.", "The cut breaks 9.6 Cs–O (3.17 to 3.76 Å) and 3.2 Se–O (1.71 Å) bonds per nm², for the two new faces together.", "The slab is bare and stoichiometric. A learned potential (PET-OMat) chose its cut and starting positions, from which r²SCAN relaxed it, with its middle held. A reconstruction may have been missed.", "The remaining notes are on the crystal's structure and ground state.", "In a chromate or an alkali metal's vanadate, the gap in r²SCAN can be too wide, as four were by 15 to 23% in our tests."], "structure": {"cell": {"a": 7.916, "b": 7.909, "c": 9.495, "beta": 92.67}, "sites": [["Cs", "2a", 0.0924, 0, 0.1338], ["Cs", "2a", 0.3779, 0.2345, 0.6089], ["V", "2a", 0.0802, 0.5425, 0.2691], ["V", "2a", 0.4291, 0.6758, 0.7643], ["Se", "2a", 0.1191, 0.7435, 0.5533], ["Se", "2a", 0.3823, 0.4643, 0.0715], ["O", "2a", 0.0043, 0.1035, 0.5428], ["O", "2a", 0.0282, 0.3092, 0.334], ["O", "2a", 0.0668, 0.1341, 0.8275], ["O", "2a", 0.1872, 0.4048, 0.1267], ["O", "2a", 0.2233, 0.5982, 0.6616], ["O", "2a", 0.2422, 0.6715, 0.2896], ["O", "2a", 0.3301, 0.5034, 0.9002], ["O", "2a", 0.4189, 0.8626, 0.6876], ["O", "2a", 0.4224, 0.0715, 0.3083], ["O", "2a", 0.4727, 0.2658, 0.0587]], "relaxed_in": "r²SCAN", "starting_structure": "a calculated one from the Materials Project", "slab": {"atoms": 96, "thickness_A": 28.5, "surface_cell": {"a": 7.91, "b": 7.92, "gamma": 90.0}}}, "values": {"surface_energy_J_per_m2": 0.29, "ionisation_energy_eV": 6.45, "electron_affinity_eV": 3.09, "ionisation_energy_hse06_eV": 7.07, "electron_affinity_hse06_eV": 2.57, "gap_at_face_eV": 3.12, "filled_surface_states_above_valence_top_eV": 0.25, "tensile_surface_stress_averaged_over_directions_N_per_m": -0.2, "outer_atoms_move_out_from_slab_middle_A": {"O": -0.24}}, "ground_state": {"method": "r²SCAN", "program": "dft", "energy_above_hull_meV_per_atom": 0, "magnetic_order": "none"}, "notes_on_the_results": {"notes": ["Relaxing forms new Se–O bonds of 1.72 Å in place of severed ones.", "Another cut of this face gives 0.25 J/m²."]}, "run_times": {"this_property": ["The learned potential PET-OMat, first guess at the structure, which DFT may not use (32 atoms): 10 s on 4 vCPUs (AMD EPYC).", "The learned potential PET-OMat, screening and relaxations of candidate slabs, 3 runs (at most 128 atoms): from 6.6 min (1 face) to 31 min (15 faces) on 16 vCPUs (AMD EPYC), summing to 44 min.", "r²SCAN relaxation in a fixed cell, 9 runs (cell with vacuum): from 67 s (64 atoms, 6 k-points, 7 steps) to 4.1 min (64 atoms, 6 k-points, 22 steps) on 16 vCPUs (Intel Xeon), summing to 20 min.", "r²SCAN single point, 21 runs: from 12 s (32 atoms, 3×3×3 k-mesh) to 12 min (96 atoms, 42 k-points, cell with vacuum) on 16 vCPUs (Intel Xeon), summing to 39 min.", "r²SCAN single point with band energies, 4 runs (96 atoms, 9 k-points, cell with vacuum): from 2.0 min (bands at 16 k-points) to 3.9 min (bands at 17 k-points) on 16 vCPUs (Intel Xeon), summing to 12 min.", "r²SCAN single point with band energies, 2 runs (32 atoms, bands at 1 k-point): 21 s (8 k-points) and 28 s (12 k-points) on 4 vCPUs (Intel Xeon).", "HSE06 single point with band energies (32 atoms, 8 k-points, bands at 2 k-points): 40 s on 16 vCPUs (Intel Xeon).", "HSE06 single point, 4 runs (64 atoms, 4 k-points, cell with vacuum): 2.2 to 3.4 min each on 16 vCPUs (Intel Xeon), summing to 11 min.", "Together these used 34 vCPU-hours.", "These runs were for 6 cuts of its faces together."]}}